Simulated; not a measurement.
{"fragment": "Al(N(CH3)2)3", "formula": "AlC6H18N3", "covered_by": "N(CH3)2*, 7 in the cell, or 4.3 a nm²", "face": "NiAl(110)", "about": "Part of a network of reactions for the thermal atomic layer deposition of NiAl on itself. The slab was cut from the crystal at rev-vdW-DF2's lattice (a = 2.881 Å), and is 6.2 Å thick, with its lowest 50% of atoms held and Al and Ni outermost. In rev-vdW-DF2 it had the lowest surface energy of 8 endings of 5 low-index faces that aren't polar, each in its smallest cell, at chemical potentials midway between those of the film's equilibria with its two neighbouring solids. In rev-vdW-DF2's tests of this slab with Cl, CO and an adatom, a finer k-mesh than the energies' moved an energy of adsorption by up to 0.02 eV (1.2%), a wider cell (where the site was the same) by 0.01 eV (1.1%), and more held layers by 0.04 eV (2.9%), where the percentages are of those energies' mean size.", "method": "Plane-wave PAW DFT in our DFT code. rev-vdW-DF2 made the structures and vibrations, from starts that learned potentials proposed, and r²SCAN+rVV10, optB88-vdW and RPBE are single points on those structures. optB88-vdW is close kin to rev-vdW-DF2, so their agreement shows little. RPBE has no dispersion, so it binds large fragments too weakly, to the slab and to each other. A star marks what is adsorbed. Energies are electronic, with no zero-point energy unless they say so. PET-MAD ran with D3 dispersion. The slab is Al56Ni56, with its lowest 56 atoms held, in a cell of 1.64 nm² by 27.5 Å, with a dipole correction. Its k-mesh is 2×2 shifted for structures and 3×3 for energies, which are extrapolated from a Gaussian smearing of 0.2 eV. Each energy had a search for lower electronic states. rev-vdW-DF2's also tested for a magnet, and the other methods have spin only where it found one. In a bond or a structure the slab's atoms are marked (s) and the layer's (l), and z is from the slab's highest atom under the layer alone. Atoms count as bonded within 1.22 times the sum of their covalent radii plus 0.1 Å, and hollows of different stacking aren't told apart. Wavenumbers are with the slab held still, so by the reduced mass the stretch of a bond to one of its atoms is too low, by up to about half where that atom is much the lighter. The layer is held still too, so the stretch of a heavy atom's bond to one of its light atoms can be several times too low. The layer's copies are spectators, and whatever the equation names is added to them. Every structure has that same count, which stay whole on the slab but are arranged anew, and its energy is taken against the layer alone, as its own search arranged it, which needn't be the lowest way. What is added can squeeze the spectators into the rest of a small cell, which can cost more than on a wide face at this coverage. Only a metal atom that is added, bare or in a complex, may bond to spectators, and not if one of its ligands is their like. Any other bond to one counts as another species, and so as another step. Whether such a layer would form, or last at a process's temperature, isn't tested here.", "the_layer_alone_in_rev-vdW-DF2": {"copies_by_their_bonds": {"N to 1 Al and 1 Ni": 4, "N to 1 Al": 2, "N to 2 Al": 1}}, "known_errors": ["Against 9 binding energies of H, O and small molecules on Ru, Rh and Ir, derived from measurements, the mean absolute error was 0.33 eV (29% of the mean size) in rev-vdW-DF2, 0.49 (43%) in r²SCAN+rVV10, 0.33 (29%) in optB88-vdW and 0.29 (25%) in RPBE. In rev-vdW-DF2, all of them were too strong. RPBE's error is mostly that of NH₃ and two alkanes, which it binds too weakly or not at all. In rev-vdW-DF2, 7 differences between them of over 0.2 eV (0.61 on average) were 25% off, and 100% had the right sign. So rev-vdW-DF2 missed our pass mark (0.2 eV and 25%, with differences under 50% off and 85% right in sign). Trends between faces are barely tested. No measured case had a halogen, a precursor or a large ligand, or was on Mo or a compound.", "In all 26 whole reactions that were checked against tabulated enthalpies (of metal halides, carbonyls and RuO₄), all four methods put the way from the gaseous precursor to the film too far uphill, by a mean 1.6 to 1.9 eV a molecule (47% to 57% of the mean size). Their spread doesn't show this error, and how it's shared among the steps is unknown.", "That check is of clean faces. Among spectators only two values were checked, water's binding among O on Ru and CO's barrier to burning among O on Rh (with 0.44 of a layer, against the measured 0.5), and the mean absolute error was 0.18 eV (20% of the mean size) in rev-vdW-DF2, 0.33 (37%) in r²SCAN+rVV10, 0.18 (21%) in optB88-vdW and 0.27 (30%) in RPBE. These are too few for a pass.", "A lower arrangement may exist. A fragment that is no step's reactant has seldom had such a start.", "Of 161 random states and tops on covered faces, a search twice as long from another seed found one lower by over 0.1 eV for 29 (18%), by 1.12 eV at most, and only a higher one for 25. It found one for 1 of the 2 that had none.", "In 14 random cases with no spin in the narrower cells, VASP's r²SCAN+rVV10 gave the saddles' heights over their two ends within 0.008 eV of this program's on average (1.0% of their mean size), and 0.04 eV at worst."], "search": "The learned potential PET-MAD relaxed 56 starts, and then 96 changes to the lowest. The starts brought the free molecule down onto the layer or into a hole in it, or took its poses from the clean face, so a lower form may lie behind a barrier. Some were set aside, as it bonded to a spectator (1 start). Another learned potential relaxed the lowest again. DFT relaxed 5 of the proposed structures.", "reaction": "Al(N(CH3)2)3(g) → Al(N(CH3)2)3*", "its_energy_eV": {"covered": {"rev-vdW-DF2": -0.63, "r²SCAN+rVV10": -0.71, "optB88-vdW": -0.9, "RPBE": 0.4, "range": "1.30 eV, 197% of their mean size (0.27 eV without RPBE)", "signs": "differ, but only by RPBE's"}, "clean": {"rev-vdW-DF2": -2.57, "r²SCAN+rVV10": -2.76, "optB88-vdW": -2.69, "RPBE": -0.75}}, "rise_from_the_clean_face_eV": {"rev-vdW-DF2": 1.93, "r²SCAN+rVV10": 2.05, "optB88-vdW": 1.8, "RPBE": 1.15, "range": "0.90 eV, 52% of their mean size (0.25 eV without RPBE)", "signs": "agree"}, "in_rev-vdW-DF2": {"bonded": "it lies clear of the slab", "bonded_on_the_clean_face": "Al to 2 Al and 1 Ni; N to 1 Al (×2)", "bonds_to_the_slab_Å": "none, and the nearest contact is 4.42 Å", "own_bonds_Å": {"Al1–N6": 1.79, "C2–N6": 1.45, "N6–C7": 1.45, "Al1–N15": 1.79, "C11–N15": 1.45, "N15–C16": 1.45, "Al1–N24": 1.79, "C20–N24": 1.45, "N24–C25": 1.45}, "bader_charge_e": 0.01, "bader_charges_e": {"Al1": 2.39, "C2": 0.36, "N6": -1.43, "C7": 0.36, "C11": 0.35, "N15": -1.42, "C16": 0.36, "C20": 0.35, "N24": -1.42, "C25": 0.35}, "work_function_eV": {"the_layer_alone": 3.62, "with_it": 3.58}, "wavenumbers_cm-1": "21 30 41 47 53 65 81 93 111 118 122 133 174 181 186 244 245 251 255 255 257 290 298 301 310 387 390 527 685 688 982 985 987 1056 1057 1058 1082 1083 1084 1127 1129 1130 1155 1163 1164 1258 1268 1269 1392 1396 1397 1417 1418 1420 1421 1423 1424 1432 1435 1437 1451 1451 1452 1470 1470 1471 2842 2843 2845 2850 2854 2859 2867 2868 2870 2880 2881 2881 2987 2988 2990 2994 2996 2999", "to_the_nearest_spectators_Å": ["H12–H(l) 2.19", "H10–H(l) 2.33", "H23–H(l) 2.37"], "structure_Å": "Al1 0.00 0.00 5.62; C2 -2.70 -0.94 5.83; H3 -2.77 -0.02 6.42; H4 -3.44 -0.87 5.00; H5 -3.02 -1.79 6.47; N6 -1.35 -1.14 5.33; C7 -1.22 -2.37 4.57; H8 -1.51 -3.26 5.17; H9 -0.19 -2.52 4.22; H10 -1.88 -2.36 3.67; C11 -1.52 2.41 5.33; H12 -1.23 3.28 4.70; H13 -2.18 2.80 6.13; H14 -2.11 1.73 4.71; N15 -0.35 1.74 5.87; C16 0.50 2.64 6.63; H17 -0.06 3.11 7.46; H18 0.89 3.47 6.00; H19 1.35 2.11 7.06; C20 2.85 0.24 5.41; H21 2.56 1.25 5.10; H22 3.50 0.34 6.31; H23 3.49 -0.19 4.61; N24 1.69 -0.59 5.67; C25 2.06 -1.95 6.04; H26 2.71 -1.96 6.93; H27 1.17 -2.55 6.26; H28 2.62 -2.45 5.22; H(l) -1.90 4.05 2.77; H(l) -3.83 -1.71 2.58; H(l) 2.66 -0.98 2.53"}, "notes": ["Al(N(CH3)2)3* is bound differently on the clean face (Al to 2 Al and 1 Ni; N to 1 Al (×2)), so the two faces' values are of unlike states."], "run_times": ["a search for a fragment's layers with the learned potential PET-MAD (238 atoms): 9,416 s on 16 vCPUs (Intel Xeon).", "anneals by molecular dynamics, and relaxations with a learned potential, and not DFT (175 atoms): 94 s on one shared H100.", "relaxations with a learned potential, and not DFT, 2 runs (175 to 203 atoms): 2 s each on one shared H100.", "rev-vdW-DF2 relaxation of a slab in our DFT code, 10 runs (175 to 203 atoms): 120 to 568 s each on 16 vCPUs (AMD EPYC, Intel Xeon).", "rev-vdW-DF2 single point on a slab in our DFT code, with a search for lower electronic states, 4 runs (175 atoms): 45 to 1,267 s each on 16 vCPUs (AMD EPYC, Intel Xeon).", "a search for a fragment's poses with the learned potential PET-MAD (140 atoms): 2,565 s on 16 vCPUs (AMD EPYC).", "a search for a fragment's poses among spectators with the learned potential PET-MAD (203 atoms): 2,378 s on 16 vCPUs (Intel Xeon).", "r²SCAN+rVV10 single point on a slab in our DFT code, with a search for lower electronic states, 2 runs (175 atoms): 280 to 682 s each on 16 vCPUs (AMD EPYC, Intel Xeon).", "optB88-vdW single point on a slab in our DFT code, with a search for lower electronic states, 2 runs (175 atoms): 95 to 96 s each on 16 vCPUs (AMD EPYC).", "RPBE single point on a slab in our DFT code, with a search for lower electronic states, 2 runs (175 atoms): 70 to 92 s each on 16 vCPUs (AMD EPYC, Intel Xeon).", "rev-vdW-DF2 single point on a slab in our DFT code, with a search for lower electronic states, 2 runs (203 atoms): 242 to 389 s each on 32 vCPUs (AMD EPYC).", "rev-vdW-DF2 force constants of an adsorbate by finite differences in our DFT code, 5 runs (203 atoms): 904 to 2,136 s each on 16 vCPUs (AMD EPYC, Intel Xeon).", "r²SCAN+rVV10 single point on a slab in our DFT code, with a search for lower electronic states, 2 runs (203 atoms): 201 to 235 s each on 32 vCPUs (AMD EPYC, Intel Xeon).", "optB88-vdW single point on a slab in our DFT code, with a search for lower electronic states, 2 runs (203 atoms): 51 to 59 s each on 32 vCPUs (AMD EPYC).", "RPBE single point on a slab in our DFT code, with a search for lower electronic states, 2 runs (203 atoms): 40 to 41 s each on 32 vCPUs (AMD EPYC).", "rev-vdW-DF2 relaxation with a molecule's height held in our DFT code, with the learned potential PET-MAD choosing the steps (203 atoms): 411 s on 16 vCPUs (Intel Xeon)."]}